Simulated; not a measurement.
{"material": "amorphous B₆₈Ge₁₆Si₁₆ oxide", "nominal_atomic_percent": {"B": 25.56, "Ge": 6.02, "O": 62.41, "Si": 6.02}, "how_its_cells_were_made": "The learned potential PET-MAD-S 1.6 cooled 6 melts of about 100 atoms (starting temperature 3100 to 4000 K) at 85 to 110 K/ps, with its pressure corrected to DFT's, to 45% of their starting temperature, and then to 300 K in a few ps. VASP, in r²SCAN+rVV10 without spin, then relaxed each glass's atoms and volume at 0 K. Springs kept the hot anions from pairing. So fast a quench leaves more disorder than a real glass has, and the composition may really crystallise or unmix.", "caution": "Some of these results are doubtful; see the notes after them.", "cells": 6, "density": {"method": "The volume that VASP's r²SCAN+rVV10 gave after the learned potential's quench.", "known_error": "It was 4% from the measured density (root mean square) in 45 oxide glasses and dense films.", "g_per_cm3": 2.34}, "thermal_conductivity": {"method": "Calculated by the harmonic theory of Allen and Feldman, in r²SCAN+rVV10 without spin, by our plane-wave PAW DFT code. That relaxed each cell's atoms again at its volume, to 0.003 eV/Å, and found its force constants by perturbation theory, at 500 eV and Γ. They were interpolated to 4×4×4 wavevectors, with the long-ranged forces of the Born charges. A mode's diffusivity sums its couplings to the others by the heat flux, and we gave that sum's delta function a Gaussian's standard deviation of 1.8 to 1.9 meV, which is four spacings of the lower half of the modes. The modes have Bose–Einstein statistics, and the structure is frozen at every temperature. Anharmonicity, the long free paths of sound waves, any electrons' heat and a film's interfaces are left out.", "known_error": "It usually reads low, and it failed its check on films. For about 55 bulk oxide glasses at room temperature, it gave a median 0.8 of the measured value, and 0.65 to 1.1 for eight in ten. About a quarter of those were measured as diffusivities, which we multiplied by our own heat capacities. For 19 oxide and nitride films the median was 0.8 too, but that range was 0.5 to 1.6, and it predicted the changes between one laboratory's films no better than assuming none. In–Zn and In–Ga–Zn oxides read 0.45 to 0.75, and no oxide of Hf or Zr could be checked. Other temperatures are nearly unchecked, and the cold values can be much lower still, as Si₃N₄'s was at 100 K.", "numerical_tests": "In tests on three to fourteen oxide cells each, other k-points, a higher cutoff or HSE06 moved the value at 300 K by under 2%. Twice the atoms moved Al₂O₃'s by 2%, and SiO₂'s by −1 ± 8%. VASP's force constants, with our own sum, agreed within 3% in two cells.", "cautions": ["Some of these results are doubtful; see the notes after them."], "at_300_k_w_per_m_k": 0.54, "its_standard_error_over_the_cells": 0.02, "by_cell_at_300_k_w_per_m_k": {"1": 0.506, "2": 0.614, "3": 0.502, "4": 0.575, "5": 0.574, "6": 0.467}, "thermal_diffusivity_at_300_k_mm2_per_s": 0.315, "by_temperature_w_per_m_k": {"100 K": 0.305, "150 K": 0.39, "200 K": 0.451, "250 K": 0.499, "300 K": 0.54, "400 K": 0.606, "500 K": 0.657, "600 K": 0.695}, "notes_on_the_results": {"cautions": ["In cell 1, some interpolated modes away from Γ are imaginary, and are left out."]}}, "minimum_thermal_conductivity": {"method": "Cahill and Pohl's formula, for comparison, with the speeds of sound from Voigt's averages of VASP's r²SCAN+rVV10 elastic constants. For those a learned potential proposed how the ions follow a strain.", "known_error": "For about 75 oxides and nitrides, the value at 300 K was a median 1.0 times the measured one, and 0.7 to 1.6 for eight in ten. Such cells' Young's moduli average about a fifth under the measured ones, so the speeds are probably a tenth low.", "longitudinal_and_transverse_speeds_km_per_s": [4.28, 2.45], "at_300_k_w_per_m_k": 0.84, "at_high_temperature_w_per_m_k": 0.91}, "thermodynamics": {"method": "Our harmonic sums over the same r²SCAN+rVV10 modes of our DFT code, at constant volume.", "known_error": "They weren't checked against measurements. They leave out anharmonicity, expansion, the glass transition and the configurational entropy.", "heat_capacity_j_per_g_k": {"100 K": 0.295, "150 K": 0.425, "200 K": 0.541, "250 K": 0.642, "300 K": 0.731, "400 K": 0.875, "500 K": 0.98, "600 K": 1.06}, "vibrational_entropy_at_300_k_j_per_k_and_mole_of_atoms": 14.6, "zero_point_energy_mev_per_atom": 117.0}, "vibrations": {"method": "Our sums over the same harmonic r²SCAN+rVV10 modes and Allen–Feldman diffusivities of our DFT code, with the cells pooled. A participation ratio is 1 where all atoms share a mode's energy equally.", "known_error": "They weren't checked against measurements. In four cells of various glasses, VASP's wavenumbers agreed within about 5 cm⁻¹ (root mean square). So small a cell describes the lowest band poorly, and overstates a localised mode's participation ratio.", "columns": ["per cent of the modes", "their mean diffusivity in mm²/s", "per cent of the conductivity at 300 K", "their mean participation ratio at Γ", "per cent of the infrared intensity at Γ, by the Born charges of every cell"], "by_wavenumber_per_cm": {"0 to 100": [8.8, 0.59, 29.5, 0.41, 0.0], "100 to 200": [12.0, 0.395, 26.2, 0.37, 0.3], "200 to 300": [9.7, 0.312, 15.5, 0.33, 1.2], "300 to 400": [7.7, 0.259, 9.2, 0.31, 1.4], "400 to 500": [7.1, 0.201, 5.8, 0.33, 2.0], "500 to 600": [6.6, 0.153, 3.4, 0.28, 2.5], "600 to 700": [10.2, 0.145, 4.0, 0.23, 4.5], "700 to 800": [6.8, 0.151, 2.3, 0.24, 4.1], "800 to 900": [4.2, 0.131, 0.9, 0.19, 3.8], "900 to 1000": [3.5, 0.137, 0.6, 0.17, 4.5], "1000 to 1100": [3.9, 0.149, 0.6, 0.16, 6.2], "1100 to 1200": [2.7, 0.109, 0.2, 0.13, 5.5], "1200 to 1300": [3.8, 0.16, 0.3, 0.14, 28.4], "1300 to 1400": [7.0, 0.346, 0.9, 0.22, 24.7], "1400 to 1500": [4.8, 0.395, 0.5, 0.21, 9.3], "1500 to 1600": [1.1, 0.302, 0.1, 0.12, 1.4], "1600 to 1700": [0.1, 0.003, 0.0, 0.03, 0.0], "2000 to 2100": [0.1, 0.012, 0.0, 0.02, 0.2]}}, "dielectric_response": {"method": "Perturbation theory in r²SCAN+rVV10 by our DFT code, on a shifted 2×2×2 mesh, with the ions' part from the harmonic modes at Γ. One soft mode can dominate that part in a cell, so these are medians over every cell.", "known_error": "These weren't themselves checked against measurements. In 356 oxide cells both constants were a median 2% above those of a method in VASP, whose static constant erred by about 25% against measured oxides. That one was 1.6 to 1.8 times too high for five of nine films with much La or Zr, and only 0.4 to 0.6 of the four highest measured constants, those of Nb₂O₅, SrTa₂O₆, LaLuO₃ and a bismuth borate.", "electronic_dielectric_constant": 2.26, "static_dielectric_constant": 3.88, "mean_born_charges_e": {"B": 2.25, "Ge": 3.18, "O": -1.55, "Si": 3.29}}, "notes_on_the_results": {"caution": ["In these cells, as last relaxed in r²SCAN+rVV10 by our DFT code, boron has only two neighbours within 2 Å at 1 of 154 sites. The learned potential's fast quench often leaves such atoms, which a real glass needn't have. In r²SCAN+rVV10, cells with them typically have a harmonic mode at 1,800 to 2,100 cm⁻¹, which cells without them lack."]}, "run_times": ["r²SCAN+rVV10 relaxation, perturbation theory with a field and Allen–Feldman sums in our DFT code, 6 runs (96 to 101 atoms): 331 to 470 s each on 16 vCPUs (AMD EPYC)."]}